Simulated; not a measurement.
{"material": "AuGa on Ge(110)", "family": "metallic compounds on silicon and germanium", "design": {"semiconductor": "Ge", "face": "(110)", "contact": "AuGa"}, "name": "AuGa on Ge(110)", "semiconductor": "Ge", "semiconductor_face": "(110)", "contact": "AuGa", "contact_structure": "relaxed from COD 9008926", "contact_space_group": "Pnma", "spin": "none, so any magnetic order is left out", "terminating_element": null, "segregated_element": null, "method": "Periodic cells of alternating semiconductor and contact, each with two interfaces and its own orientation of the contact, which takes the strain. The learned potential PET-MAD chose each cell's endings and arrangement. Our DFT code then relaxed all but the semiconductor's middle in r²SCAN (PAW, 480 eV). A barrier joins r²SCAN's Fermi level to the bulk's HSE06 band edges through the electrostatic potential in that middle, with spin–orbit coupling in the valence edge. It and the interface energy are means of the cell's two interfaces. The interface energy is against the bulk semiconductor and the strained contact, whose strain energy is the learned potential's, at the chemical potentials given, which are in the middle of any range that is left free, and against the pure element for any added atoms. That with no reservoir has each cell at the potentials that favour it least, of those that the two crystals allow. A relaxation has settled once its forces are under 0.12 eV/Å and the next step promises under 0.03 eV, or once they are under 0.35 eV/Å and two steps have gained under 0.03 eV.", "check_against_measurements": {"summary": "This method failed its comparison with measurements on such contacts. Against published barriers of 12 compound contacts on Si and Ge, half of them sputtered nitrides and most with one reading, it was 0.30 eV off (root mean square). The difference between two contacts was 0.36 eV off, which is worse than the 0.26 eV of predicting none, and had the right sign in only 7 of 18 pairs that differ by 0.2 eV or more. Three of the nitrides, including the worst miss, had an amorphous layer at the interface, which the calculation lacks, but it fails without them too. SiGe and interface energies are unchecked. So these values are this method's, and aren't known to be a real contact's.", "properties": {}}, "known_limit": "In the comparison with measurements, six of the seven contacts on Ge whose electron barriers were calculated under 0.35 eV measure 0.49 to 0.60 eV. So a low calculated electron barrier on Ge, or a high one for holes, is probably not a real contact's.", "notes": ["every interface is clean and at 0 K; the search lets the outer 3 to 4 Å of each crystal mix, which for a reactive metal can take up most or all of the contact, as that may be only 11 Å thick", "the search is short and can miss the lowest arrangement, and the barriers have no image lowering or band bending", "the k-mesh is shifted to leave out the zone's centre, so states at a band's very edge aren't sampled; a negative barrier means that the Fermi level lies in the band, and its size is rough", "VASP supplied the band edges' small steps from the k-mesh to the true extrema, and the spin–orbit shift"], "caution": "Some of these results are doubtful; see the notes after them.", "electron_barrier_eV": 0.69, "hole_barrier_eV": -0.04, "hse06_band_gap_eV": 0.65, "interface_energy_J_per_m2": 0.64, "interface_energy_with_no_reservoir_J_per_m2": 0.72, "values_are": "means over the cells", "cells_without_a_result": 0, "barrier_standard_error_eV": 0.07, "barrier_standard_error_is": "from the 0.14 eV by which such a contact's cells usually scatter", "chemical_potentials_against_the_elements_eV": {"Ge": 0.0, "Au": -0.22, "Ga": -0.22}, "cells": [{"contact_face": "(100)", "contact_strains_percent": [5.2, -5.4], "area_angstrom2": 113.9, "formula": "Au50Ga59Ge130", "electron_barrier_eV": 0.65, "hole_barrier_eV": 0.01, "interface_energy_J_per_m2": 0.57, "k_mesh": [4, 2, 1], "largest_force_eV_per_angstrom": 0.054, "relaxation_settled": true, "thickest_mixed_layer_angstrom": 0.0, "contact_atoms": 109, "contact_atoms_over_3.6_angstrom_from_the_semiconductors": 89, "structure_from_the_learned_potential": {"lattice_angstrom": [[4.013, 5.676, 0.0], [-12.04, 11.351, 0.0], [-2.904, 6.012, 44.006]], "species": ["Ga", "Ga", "Ga", "Ga", "Ga", "Au", "Au", "Au", "Au", "Au", "Au", "Au", "Au", "Au", "Ga", "Ga", "Ga", "Au", "Ga", "Ga", "Ga", "Ga", "Ga", "Ga", "Ge", "Ge", "Ge", "Ge", "Ge", "Ge", "Ge", "Ge", "Ge", "Ge", "Ge", "Ge", "Ge", "Ge", "Ge", "Ge", "Ge", "Ge", "Ge", "Ge", "Ge", "Ge", "Ge", "Ge", "Ge", "Ge", "Ge", "Ge", "Ge", "Ge", "Ge", "Ge", "Ge", "Ge", "Ge", "Ge", "Ge", "Ge", "Ge", "Ge", "Ge", "Ge", "Ge", "Ge", "Ge", "Ge", "Ge", "Ge", "Ge", "Ge", "Ge", "Ge", "Ge", "Ge", "Ge", "Ge", "Ge", "Ge", "Ge", "Ge", "Ge", "Ge", "Ge", "Ge", "Ge", "Ge", "Ge", "Ge", "Ge", "Ge", "Ge", "Ge", "Ge", "Ge", "Ge", "Ge", "Ge", "Ge", "Ge", "Ge", "Ge", "Ge", "Ge", "Ge", "Ge", "Ge", "Ge", "Ge", "Ge", "Ge", "Ge", "Ge", "Ge", "Ge", "Ge", "Ge", "Ge", "Ge", "Ge", "Ge", "Ge", "Ge", "Ge", "Ge", "Ge", "Ge", "Ge", "Ge", "Ge", "Ge", "Ge", "Ge", "Ge", "Ge", "Ge", "Ge", "Ge", "Ge", "Ge", "Ge", "Ge", "Ge", "Ge", "Ge", "Ge", "Ge", "Ge", "Ge", "Ge", "Ge", "Ga", "Ga", "Ga", "Ga", "Ga", "Ga", "Ga", "Ga", "Ga", "Ga", "Au", "Au", "Au", "Au", "Au", "Au", "Au", "Au", "Au", "Au", "Ga", "Ga", "Ga", "Ga", "Ga", "Ga", "Ga", "Ga", "Ga", "Ga", "Au", "Au", "Au", "Au", "Au", "Au", "Au", "Au", "Au", "Au", "Ga", "Ga", "Ga", "Ga", "Ga", "Ga", "Ga", "Ga", "Ga", "Ga", "Au", "Au", "Au", "Au", "Au", "Au", "Au", "Au", "Au", "Au", "Ga", "Ga", "Ga", "Ga", "Ga", "Ga", "Ga", "Ga", "Ga", "Ga", "Au", "Au", "Au", "Au", "Au", "Au", "Au", "Au", "Au", "Au", "Ga", "Ga", "Ga", "Ga", "Ga"], "cartesian_positions_angstrom": [[-4.124, 11.889, -16.975], [-9.952, 9.407, -17.171], [-2.209, 8.436, -16.872], [0.212, 1.336, -16.731], [-1.918, 5.019, -16.104], [-3.931, 3.232, -15.599], [0.286, 3.704, -15.754], [-7.945, 14.07, -15.859], [-4.495, 7.706, -15.823], [-6.339, 11.131, -15.842], [2.098, 5.968, -15.662], [-9.628, 11.581, -15.81], [-7.922, 8.566, -15.75], [-2.094, 10.877, -15.75], [-1.695, 2.513, -14.492], [-4.269, 10.031, -14.66], [-7.767, 16.294, -14.59], [-1.98, 7.079, -14.436], [-5.9, 13.234, -14.435], [-10.046, 13.653, -14.401], [-3.972, 5.456, -14.186], [0.094, 5.698, -14.081], [-8.08, 10.606, -14.104], [-6.42, 7.243, -14.147], [-1.983, 8.392, -12.228], [-1.941, 3.007, -12.074], [-7.962, 15.68, -12.152], [-4.053, 9.772, -12.179], [-6.061, 14.09, -12.081], [-4.062, 4.28, -12.022], [2.014, 2.976, -12.049], [0.053, 4.453, -11.945], [-6.066, 8.343, -11.963], [-8.047, 9.79, -11.858], [2.055, 7.178, -10.099], [0.029, 0.045, -10.11], [-4.046, 11.237, -10.137], [-10.017, 12.826, -10.086], [-2.021, 7.142, -10.082], [-6.026, 12.702, -10.061], [-8.056, 11.348, -9.994], [-3.992, 5.656, -10.005], [0.025, 5.8, -9.955], [-6.049, 6.975, -9.974], [-8.009, 15.638, -8.073], [-6.027, 14.161, -8.056], [-1.969, 2.85, -8.035], [-10.016, 14.204, -8.04], [-2.015, 8.513, -8.039], [0.026, 4.288, -8.022], [-6.044, 8.484, -8.03], [-4.036, 9.915, -8.05], [-4.0, 4.24, -8.012], [-8.043, 9.917, -8.009], [-6.02, 12.77, -6.02], [-2.007, 7.095, -6.02], [-6.02, 7.095, -6.02], [-10.033, 12.77, -6.02], [2.007, 7.095, -6.02], [-8.027, 11.351, -6.02], [-4.013, 5.676, -6.02], [-4.013, 11.351, -6.02], [0.0, 0.0, -6.02], [0.0, 5.676, -6.02], [-8.027, 9.932, -4.013], [-4.013, 4.257, -4.013], [-4.013, 9.932, -4.013], [-8.027, 15.608, -4.013], [0.0, 4.257, -4.013], [-6.02, 14.189, -4.013], [-2.007, 8.514, -4.013], [-6.02, 8.514, -4.013], [-10.033, 14.189, -4.013], [-2.007, 2.838, -4.013], [-6.02, 12.77, -2.007], [-2.007, 7.095, -2.007], [-6.02, 7.095, -2.007], [-10.033, 12.77, -2.007], [2.007, 7.095, -2.007], [-8.027, 11.351, -2.007], [-4.013, 5.676, -2.007], [-4.013, 11.351, -2.007], [-12.04, 11.351, -2.007], [0.0, 5.676, -2.007], [-8.027, 9.932, 0.0], [-4.013, 4.257, 0.0], [-4.013, 9.932, 0.0], [-8.027, 15.608, 0.0], [0.0, 4.257, 0.0], [-6.02, 14.189, 0.0], [-2.007, 8.514, 0.0], [-6.02, 8.514, 0.0], [-10.033, 14.189, 0.0], [-2.007, 2.838, 0.0], [-6.02, 12.77, 2.007], [-2.007, 7.095, 2.007], [-6.02, 7.095, 2.007], [-10.033, 12.77, 2.007], [2.007, 7.095, 2.007], [-8.027, 11.351, 2.007], [-4.013, 5.676, 2.007], [-4.013, 11.351, 2.007], [0.0, 0.0, 2.007], [0.0, 5.676, 2.007], [-8.027, 9.932, 4.013], [-4.013, 4.257, 4.013], [-4.013, 9.932, 4.013], [-8.027, 15.608, 4.013], [0.0, 4.257, 4.013], [-6.02, 14.189, 4.013], [-2.007, 8.514, 4.013], [-6.02, 8.514, 4.013], [-10.033, 14.189, 4.013], [-2.007, 2.838, 4.013], [-6.02, 12.77, 6.02], [-2.007, 7.095, 6.02], [-6.02, 7.095, 6.02], [-10.033, 12.77, 6.02], [2.007, 7.095, 6.02], [-8.027, 11.351, 6.02], [-4.013, 5.676, 6.02], [-4.013, 11.351, 6.02], [0.0, 0.0, 6.02], [0.0, 5.676, 6.02], [1.986, 2.862, 8.011], [-8.019, 15.603, 8.022], [-8.003, 9.952, 8.018], [-4.031, 4.236, 8.03], [-6.0, 8.522, 8.018], [-5.997, 14.204, 8.036], [-2.026, 2.81, 8.031], [-0.037, 4.265, 8.067], [-3.998, 9.947, 8.052], [-2.018, 8.473, 8.076], [-8.003, 11.458, 9.956], [-10.051, 12.802, 10.01], [1.975, 6.99, 9.985], [-8.012, 17.003, 10.036], [-6.002, 7.095, 10.016], [-4.036, 5.628, 10.053], [-4.007, 11.393, 10.06], [-5.98, 12.851, 10.096], [-2.046, 7.057, 10.128], [-0.053, 5.602, 10.165], [-5.996, 8.626, 11.908], [-7.969, 10.08, 11.936], [-4.043, 4.121, 11.994], [-2.022, 2.702, 11.962], [-10.001, 14.169, 12.039], [-8.032, 15.629, 12.073], [-5.961, 14.306, 12.116], [-4.0, 10.045, 12.112], [-2.101, 8.454, 12.17], [-0.037, 4.154, 12.219], [-7.599, 11.261, 14.065], [-10.131, 12.965, 14.158], [1.766, 7.257, 14.121], [-11.88, 11.256, 14.151], [-6.03, 7.851, 14.19], [-4.133, 4.893, 14.286], [-4.26, 10.93, 14.466], [-5.894, 13.923, 14.577], [-2.352, 7.859, 14.617], [-0.398, 4.481, 14.724], [-8.065, 13.168, 15.76], [-0.269, 6.829, 15.703], [-6.259, 9.934, 15.804], [-4.438, 6.836, 15.861], [-9.547, 10.572, 15.685], [2.443, 5.691, 16.002], [-2.627, 3.523, 15.84], [-2.148, 10.109, 15.856], [-7.839, 7.364, 15.878], [1.332, 3.126, 16.11], [-7.71, 15.521, 16.874], [-2.285, 5.805, 16.944], [-0.807, 2.193, 17.111], [-4.154, 9.064, 17.097], [-6.003, 12.242, 17.086], [-7.961, 9.435, 17.688], [-9.532, 12.89, 17.912], [1.008, 5.126, 18.054], [-0.473, 8.586, 17.712], [-6.163, 6.172, 17.859], [-5.697, 10.301, 18.87], [-7.258, 13.728, 18.935], [3.347, 5.932, 19.026], [-2.263, 3.75, 18.838], [-3.873, 6.978, 18.842], [-9.992, 10.575, 18.765], [0.628, 2.841, 19.185], [-0.972, 6.385, 19.096], [-2.495, 9.554, 19.044], [-4.272, 12.904, 18.955], [-7.8, 11.442, 19.99], [-9.182, 15.068, 20.19], [1.306, 7.186, 20.127], [-4.308, 4.793, 20.163], [-5.986, 8.036, 20.066], [-5.56, 14.408, 20.862], [-11.148, 12.154, 21.037], [-0.805, 4.204, 20.98], [-2.512, 7.578, 20.996], [-4.067, 10.965, 20.808], [-6.294, 10.125, 21.913], [-7.844, 13.579, 21.908], [2.591, 5.73, 22.11], [-3.027, 3.33, 22.064], [-4.735, 6.74, 22.149], [-9.139, 10.939, 22.148], [1.271, 3.097, 22.213], [-0.345, 6.45, 22.088], [-2.057, 9.864, 22.05], [-7.574, 7.499, 22.078], [-5.87, 12.377, 23.091], [-7.395, 15.804, 23.213], [-0.979, 2.288, 23.388], [-2.617, 5.621, 23.156], [-4.346, 9.024, 23.24], [-7.603, 9.566, 24.091], [-9.203, 13.049, 24.019], [0.964, 5.101, 24.077], [-0.786, 8.402, 23.92], [-6.38, 5.882, 24.112], [-5.434, 10.285, 25.496], [-7.004, 13.946, 25.181], [3.313, 5.91, 25.12], [-2.654, 3.681, 25.056], [-4.121, 6.647, 25.191], [-9.705, 10.8, 25.154], [0.825, 2.787, 25.239], [-1.18, 6.21, 25.257], [-2.807, 9.258, 25.299], [-4.307, 12.948, 25.058], [-7.449, 11.66, 26.213], [-8.989, 15.043, 26.429], [1.157, 7.0, 26.162], [-4.671, 4.427, 26.512], [-6.136, 7.841, 26.34]]}, "structure_relaxed_in_r2scan": {"lattice_angstrom": [[4.013, 5.676, 0.0], [-12.04, 11.351, 0.0], [-2.939, 6.014, 44.019]], "species": ["Ga", "Ga", "Ga", "Ga", "Ga", "Au", "Au", "Au", "Au", "Au", "Au", "Au", "Au", "Au", "Ga", "Ga", "Ga", "Au", "Ga", "Ga", "Ga", "Ga", "Ga", "Ga", "Ge", "Ge", "Ge", "Ge", "Ge", "Ge", "Ge", "Ge", "Ge", "Ge", "Ge", "Ge", "Ge", "Ge", "Ge", "Ge", "Ge", "Ge", "Ge", "Ge", "Ge", "Ge", "Ge", "Ge", "Ge", "Ge", "Ge", "Ge", "Ge", "Ge", "Ge", "Ge", "Ge", "Ge", "Ge", "Ge", "Ge", "Ge", "Ge", "Ge", "Ge", "Ge", "Ge", "Ge", "Ge", "Ge", "Ge", "Ge", "Ge", "Ge", "Ge", "Ge", "Ge", "Ge", "Ge", "Ge", "Ge", "Ge", "Ge", "Ge", "Ge", "Ge", "Ge", "Ge", "Ge", "Ge", "Ge", "Ge", "Ge", "Ge", "Ge", "Ge", "Ge", "Ge", "Ge", "Ge", "Ge", "Ge", "Ge", "Ge", "Ge", "Ge", "Ge", "Ge", "Ge", "Ge", "Ge", "Ge", "Ge", "Ge", "Ge", "Ge", "Ge", "Ge", "Ge", "Ge", "Ge", "Ge", "Ge", "Ge", "Ge", "Ge", "Ge", "Ge", "Ge", "Ge", "Ge", "Ge", "Ge", "Ge", "Ge", "Ge", "Ge", "Ge", "Ge", "Ge", "Ge", "Ge", "Ge", "Ge", "Ge", "Ge", "Ge", "Ge", "Ge", "Ge", "Ge", "Ge", "Ge", "Ge", "Ga", "Ga", "Ga", "Ga", "Ga", "Ga", "Ga", "Ga", "Ga", "Ga", "Au", "Au", "Au", "Au", "Au", "Au", "Au", "Au", "Au", "Au", "Ga", "Ga", "Ga", "Ga", "Ga", "Ga", "Ga", "Ga", "Ga", "Ga", "Au", "Au", "Au", "Au", "Au", "Au", "Au", "Au", "Au", "Au", "Ga", "Ga", "Ga", "Ga", "Ga", "Ga", "Ga", "Ga", "Ga", "Ga", "Au", "Au", "Au", "Au", "Au", "Au", "Au", "Au", "Au", "Au", "Ga", "Ga", "Ga", "Ga", "Ga", "Ga", "Ga", "Ga", "Ga", "Ga", "Au", "Au", "Au", "Au", "Au", "Au", "Au", "Au", "Au", "Au", "Ga", "Ga", "Ga", "Ga", "Ga"], "cartesian_positions_angstrom": [[-4.126, 11.836, -16.971], [-9.972, 9.436, -17.071], [-2.212, 8.405, -16.87], [0.249, 1.364, -16.782], [-1.934, 4.979, -16.056], [-3.916, 3.162, -15.507], [0.315, 3.706, -15.781], [-8.013, 14.144, -15.837], [-4.509, 7.703, -15.828], [-6.364, 11.104, -15.864], [2.118, 5.989, -15.713], [-9.662, 11.622, -15.771], [-7.949, 8.486, -15.757], [-2.1, 10.826, -15.742], [-1.641, 2.484, -14.456], [-4.301, 10.025, -14.633], [-7.785, 16.344, -14.526], [-2.009, 7.077, -14.398], [-5.985, 13.224, -14.431], [-10.04, 13.662, -14.324], [-4.004, 5.465, -14.182], [0.13, 5.697, -14.093], [-8.074, 10.565, -14.123], [-6.411, 7.24, -14.144], [-1.973, 8.401, -12.217], [-1.915, 3.004, -12.057], [-7.945, 15.687, -12.111], [-4.055, 9.766, -12.154], [-6.063, 14.081, -12.074], [-4.042, 4.273, -12.01], [2.034, 2.99, -11.985], [0.07, 4.462, -11.935], [-6.054, 8.334, -11.942], [-8.044, 9.777, -11.86], [2.068, 7.187, -10.07], [0.034, 0.046, -10.078], [-4.048, 11.235, -10.11], [-10.016, 12.815, -10.05], [-2.011, 7.141, -10.073], [-6.024, 12.704, -10.05], [-8.046, 11.344, -9.992], [-3.986, 5.662, -9.995], [0.042, 5.809, -9.949], [-6.052, 6.964, -9.955], [-8.009, 15.636, -8.061], [-6.031, 14.163, -8.052], [-1.967, 2.862, -8.025], [-10.014, 14.209, -8.029], [-2.016, 8.52, -8.038], [0.031, 4.293, -8.021], [-6.05, 8.484, -8.026], [-4.04, 9.908, -8.039], [-3.996, 4.243, -8.008], [-8.047, 9.916, -8.007], [-6.02, 12.77, -6.02], [-2.007, 7.095, -6.02], [-6.02, 7.095, -6.02], [-10.033, 12.77, -6.02], [2.007, 7.095, -6.02], [-8.027, 11.351, -6.02], [-4.013, 5.676, -6.02], [-4.013, 11.351, -6.02], [0.0, 0.0, -6.02], [0.0, 5.676, -6.02], [-8.027, 9.932, -4.013], [-4.013, 4.257, -4.013], [-4.013, 9.932, -4.013], [-8.027, 15.608, -4.013], [0.0, 4.257, -4.013], [-6.02, 14.189, -4.013], [-2.007, 8.514, -4.013], [-6.02, 8.514, -4.013], [-10.033, 14.189, -4.013], [-2.007, 2.838, -4.013], [-6.02, 12.77, -2.007], [-2.007, 7.095, -2.007], [-6.02, 7.095, -2.007], [-10.033, 12.77, -2.007], [2.007, 7.095, -2.007], [-8.027, 11.351, -2.007], [-4.013, 5.676, -2.007], [-4.013, 11.351, -2.007], [-12.04, 11.351, -2.007], [0.0, 5.676, -2.007], [-8.027, 9.932, 0.0], [-4.013, 4.257, 0.0], [-4.013, 9.932, 0.0], [-8.027, 15.608, 0.0], [0.0, 4.257, 0.0], [-6.02, 14.189, 0.0], [-2.007, 8.514, 0.0], [-6.02, 8.514, 0.0], [-10.033, 14.189, 0.0], [-2.007, 2.838, 0.0], [-6.02, 12.77, 2.007], [-2.007, 7.095, 2.007], [-6.02, 7.095, 2.007], [-10.033, 12.77, 2.007], [2.007, 7.095, 2.007], [-8.027, 11.351, 2.007], [-4.013, 5.676, 2.007], [-4.013, 11.351, 2.007], [0.0, 0.0, 2.007], [0.0, 5.676, 2.007], [-8.027, 9.932, 4.013], [-4.013, 4.257, 4.013], [-4.013, 9.932, 4.013], [-8.027, 15.608, 4.013], [0.0, 4.257, 4.013], [-6.02, 14.189, 4.013], [-2.007, 8.514, 4.013], [-6.02, 8.514, 4.013], [-10.033, 14.189, 4.013], [-2.007, 2.838, 4.013], [-6.02, 12.77, 6.02], [-2.007, 7.095, 6.02], [-6.02, 7.095, 6.02], [-10.033, 12.77, 6.02], [2.007, 7.095, 6.02], [-8.027, 11.351, 6.02], [-4.013, 5.676, 6.02], [-4.013, 11.351, 6.02], [0.0, 0.0, 6.02], [0.0, 5.676, 6.02], [1.993, 2.858, 8.009], [-8.017, 15.606, 8.023], [-8.006, 9.954, 8.015], [-4.027, 4.233, 8.017], [-6.004, 8.529, 8.009], [-6.0, 14.207, 8.033], [-2.027, 2.806, 8.029], [-0.031, 4.25, 8.056], [-3.996, 9.945, 8.047], [-2.017, 8.48, 8.063], [-8.006, 11.458, 9.948], [-10.049, 12.803, 10.003], [1.971, 6.983, 9.979], [-8.01, 17.009, 10.028], [-6.001, 7.099, 9.992], [-4.03, 5.64, 10.017], [-3.995, 11.39, 10.049], [-5.974, 12.831, 10.07], [-2.037, 7.051, 10.092], [-0.05, 5.596, 10.13], [-5.986, 8.642, 11.885], [-7.982, 10.067, 11.921], [-4.057, 4.127, 11.944], [-2.034, 2.705, 11.948], [-9.996, 14.183, 12.017], [-8.016, 15.633, 12.061], [-5.959, 14.288, 12.086], [-3.978, 10.05, 12.104], [-2.1, 8.446, 12.12], [-0.05, 4.156, 12.187], [-7.662, 11.213, 14.09], [-10.127, 13.002, 14.166], [1.692, 7.293, 14.14], [-11.815, 11.202, 14.169], [-6.036, 7.876, 14.164], [-4.117, 4.94, 14.214], [-4.046, 10.891, 14.49], [-5.863, 13.938, 14.56], [-2.317, 7.77, 14.536], [-0.454, 4.462, 14.674], [-8.052, 13.213, 15.747], [-0.292, 6.768, 15.75], [-6.166, 9.977, 15.763], [-4.438, 6.843, 15.832], [-9.567, 10.587, 15.715], [2.461, 5.697, 15.957], [-2.728, 3.552, 15.859], [-1.997, 9.957, 15.871], [-7.803, 7.396, 15.872], [1.286, 3.159, 16.104], [-7.718, 15.539, 16.911], [-2.327, 5.799, 16.989], [-0.857, 2.204, 17.067], [-4.12, 9.059, 17.07], [-5.972, 12.254, 17.025], [-7.944, 9.494, 17.639], [-9.53, 12.9, 17.882], [0.955, 5.148, 17.991], [-0.487, 8.547, 17.779], [-6.159, 6.193, 17.791], [-5.674, 10.322, 18.888], [-7.234, 13.719, 18.943], [3.298, 5.914, 18.97], [-2.269, 3.715, 18.882], [-3.913, 7.026, 18.893], [-9.994, 10.596, 18.808], [0.592, 2.842, 19.134], [-1.013, 6.365, 19.128], [-2.556, 9.623, 19.032], [-4.284, 12.939, 18.905], [-7.798, 11.444, 19.981], [-9.212, 15.038, 20.136], [1.295, 7.152, 20.142], [-4.325, 4.797, 20.138], [-6.044, 8.047, 20.057], [-5.576, 14.412, 20.881], [-11.169, 12.091, 20.976], [-0.832, 4.165, 21.001], [-2.503, 7.575, 21.01], [-4.044, 11.002, 20.846], [-6.294, 10.175, 21.912], [-7.882, 13.636, 21.962], [2.602, 5.648, 22.103], [-3.074, 3.347, 22.097], [-4.756, 6.772, 22.152], [-9.11, 10.961, 22.154], [1.266, 3.033, 22.143], [-0.328, 6.423, 22.08], [-2.005, 9.851, 22.045], [-7.579, 7.551, 22.1], [-5.864, 12.412, 23.122], [-7.358, 15.834, 23.236], [-0.98, 2.227, 23.293], [-2.632, 5.628, 23.178], [-4.329, 9.08, 23.218], [-7.539, 9.618, 24.106], [-9.261, 13.031, 24.054], [0.974, 5.063, 24.059], [-0.762, 8.375, 23.974], [-6.365, 5.945, 24.105], [-5.395, 10.345, 25.513], [-7.045, 13.922, 25.181], [3.282, 5.878, 25.14], [-2.559, 3.568, 25.079], [-4.103, 6.729, 25.164], [-9.684, 10.753, 25.18], [0.715, 2.78, 25.226], [-1.16, 6.143, 25.236], [-2.796, 9.337, 25.261], [-4.293, 13.022, 25.081], [-7.442, 11.644, 26.281], [-9.058, 14.998, 26.435], [1.127, 6.947, 26.246], [-4.657, 4.485, 26.449], [-6.124, 7.933, 26.342]]}}, {"contact_face": "(100)", "contact_strains_percent": [5.6, -5.8], "area_angstrom2": 91.1, "formula": "Au40Ga48Ge104", "electron_barrier_eV": 0.66, "hole_barrier_eV": -0.01, "interface_energy_J_per_m2": 0.48, "k_mesh": [4, 2, 1], "largest_force_eV_per_angstrom": 0.069, "relaxation_settled": true, "thickest_mixed_layer_angstrom": 0.0, "contact_atoms": 88, "contact_atoms_over_3.6_angstrom_from_the_semiconductors": 72, "structure_from_the_learned_potential": {"lattice_angstrom": [[4.013, 5.676, 0.0], [-12.04, 5.676, 0.0], [-0.245, 0.778, 44.2]], "species": ["Ga", "Ga", "Ga", "Ga", "Au", "Au", "Au", "Au", "Au", "Au", "Au", "Au", "Ga", "Ga", "Ga", "Ga", "Ga", "Ga", "Ga", "Ga", "Ge", "Ge", "Ge", "Ge", "Ge", "Ge", "Ge", "Ge", "Ge", "Ge", "Ge", "Ge", "Ge", "Ge", "Ge", "Ge", "Ge", "Ge", "Ge", "Ge", "Ge", "Ge", "Ge", "Ge", "Ge", "Ge", "Ge", "Ge", "Ge", "Ge", "Ge", "Ge", "Ge", "Ge", "Ge", "Ge", "Ge", "Ge", "Ge", "Ge", "Ge", "Ge", "Ge", "Ge", "Ge", "Ge", "Ge", "Ge", "Ge", "Ge", "Ge", "Ge", "Ge", "Ge", "Ge", "Ge", "Ge", "Ge", "Ge", "Ge", "Ge", "Ge", "Ge", "Ge", "Ge", "Ge", "Ge", "Ge", "Ge", "Ge", "Ge", "Ge", "Ge", "Ge", "Ge", "Ge", "Ge", "Ge", "Ge", "Ge", "Ge", "Ge", "Ge", "Ge", "Ge", "Ge", "Ge", "Ge", "Ge", "Ge", "Ge", "Ge", "Ge", "Ge", "Ge", "Ge", "Ge", "Ge", "Ge", "Ge", "Ge", "Ge", "Ge", "Ge", "Ga", "Ga", "Ga", "Ga", "Ga", "Ga", "Ga", "Ga", "Au", "Au", "Au", "Au", "Au", "Au", "Au", "Au", "Ga", "Ga", "Ga", "Ga", "Ga", "Ga", "Ga", "Ga", "Au", "Au", "Au", "Au", "Au", "Au", "Au", "Au", "Ga", "Ga", "Ga", "Ga", "Ga", "Ga", "Ga", "Ga", "Au", "Au", "Au", "Au", "Au", "Au", "Au", "Au", "Ga", "Ga", "Ga", "Ga", "Ga", "Ga", "Ga", "Ga", "Au", "Au", "Au", "Au", "Au", "Au", "Au", "Au", "Ga", "Ga", "Ga", "Ga"], "cartesian_positions_angstrom": [[-8.599, 8.736, -17.088], [-2.102, 6.861, -17.279], [-4.013, 3.969, -16.912], [-10.396, 5.808, -16.956], [-0.254, 1.545, -15.874], [-6.362, 9.167, -15.92], [0.207, 7.135, -15.909], [1.547, 4.387, -15.869], [-1.629, 4.294, -15.799], [-8.204, 6.613, -15.745], [-5.822, 4.994, -15.45], [-3.988, 7.615, -15.554], [-8.198, 10.614, -14.656], [-10.14, 7.822, -14.554], [-1.718, 8.158, -14.544], [-8.315, 4.407, -14.514], [-3.474, 5.404, -14.322], [-2.025, 2.214, -14.229], [-6.214, 7.235, -14.148], [-0.08, 5.409, -14.089], [-8.035, 9.929, -12.209], [1.993, 2.818, -12.15], [-5.925, 2.907, -12.095], [-8.08, 4.128, -12.074], [-3.953, 4.425, -12.048], [-6.093, 8.396, -11.989], [0.032, 4.302, -11.931], [-2.008, 2.933, -11.915], [-10.043, 7.079, -10.121], [-8.025, 11.321, -10.137], [-8.069, 5.616, -10.097], [-1.959, 7.159, -10.066], [-3.985, 5.761, -10.013], [-1.976, 1.415, -10.011], [-6.076, 7.045, -9.984], [0.02, 5.716, -9.962], [-10.024, 8.484, -8.067], [-8.036, 9.946, -8.068], [-3.99, 4.282, -8.04], [-6.007, 2.864, -8.033], [-8.048, 4.249, -8.045], [-6.047, 8.505, -8.017], [-1.99, 2.842, -8.017], [0.02, 4.249, -8.006], [-6.02, 7.095, -6.02], [-2.007, 7.095, -6.02], [-10.033, 7.095, -6.02], [-2.007, 1.419, -6.02], [-8.027, 5.676, -6.02], [-4.013, 5.676, -6.02], [0.0, 0.0, -6.02], [0.0, 5.676, -6.02], [-8.027, 4.257, -4.013], [-4.013, 4.257, -4.013], [-8.027, 9.932, -4.013], [0.0, 4.257, -4.013], [-6.02, 8.514, -4.013], [-6.02, 2.838, -4.013], [2.007, 2.838, -4.013], [-2.007, 2.838, -4.013], [-6.02, 7.095, -2.007], [-2.007, 7.095, -2.007], [-10.033, 7.095, -2.007], [-2.007, 1.419, -2.007], [-8.027, 5.676, -2.007], [-4.013, 5.676, -2.007], [0.0, 0.0, -2.007], [0.0, 5.676, -2.007], [-8.027, 4.257, 0.0], [-4.013, 4.257, 0.0], [-8.027, 9.932, 0.0], [0.0, 4.257, 0.0], [-6.02, 8.514, 0.0], [-6.02, 2.838, 0.0], [2.007, 2.838, 0.0], [-2.007, 2.838, 0.0], [-6.02, 7.095, 2.007], [-2.007, 7.095, 2.007], [-10.033, 7.095, 2.007], [-2.007, 1.419, 2.007], [-8.027, 5.676, 2.007], [-4.013, 5.676, 2.007], [0.0, 0.0, 2.007], [0.0, 5.676, 2.007], [-8.027, 4.257, 4.013], [-4.013, 4.257, 4.013], [-8.027, 9.932, 4.013], [0.0, 4.257, 4.013], [-6.02, 8.514, 4.013], [-6.02, 2.838, 4.013], [2.007, 2.838, 4.013], [-2.007, 2.838, 4.013], [-6.02, 7.095, 6.02], [-2.007, 7.095, 6.02], [-10.033, 7.095, 6.02], [-2.007, 1.419, 6.02], [-8.027, 5.676, 6.02], [-4.013, 5.676, 6.02], [0.0, 0.0, 6.02], [0.0, 5.676, 6.02], [-0.016, 4.25, 8.015], [-2.028, 2.847, 8.003], [-7.997, 4.266, 8.018], [-8.037, 9.906, 8.033], [-5.996, 8.521, 8.045], [-10.054, 8.488, 8.039], [-1.997, 8.5, 8.066], [-4.023, 4.287, 8.068], [-2.031, 1.378, 9.956], [-0.032, 5.677, 10.009], [-7.972, 5.724, 9.988], [-10.063, 7.008, 10.012], [3.962, 5.614, 10.063], [-5.98, 7.154, 10.099], [-2.01, 7.122, 10.133], [-4.007, 5.69, 10.122], [0.001, 4.16, 11.914], [-2.037, 2.789, 11.924], [-7.947, 4.365, 11.989], [-10.097, 8.348, 12.043], [-5.973, 8.653, 12.07], [-8.128, 9.873, 12.094], [-3.999, 4.268, 12.147], [-1.996, 8.509, 12.206], [-1.938, 1.667, 14.074], [-7.817, 5.505, 14.161], [0.004, 4.868, 14.235], [-10.596, 7.366, 14.311], [-5.786, 8.367, 14.511], [-8.32, 10.26, 14.558], [-3.912, 4.937, 14.557], [-1.857, 7.805, 14.649], [-10.053, 5.17, 15.545], [-8.248, 7.744, 15.455], [-5.834, 6.164, 15.757], [-0.398, 2.781, 15.803], [-3.562, 2.685, 15.861], [1.793, 5.626, 15.903], [-3.705, 9.235, 15.922], [-1.759, 5.532, 15.887], [1.987, 3.111, 16.915], [0.094, 0.232, 17.266], [-3.648, 6.938, 16.993], [-5.458, 4.004, 17.046], [-6.974, 7.426, 17.813], [0.124, 6.432, 17.776], [-9.089, 4.706, 17.953], [-1.872, 3.637, 17.831], [-5.122, 5.987, 18.988], [2.05, 4.928, 18.816], [-7.141, 3.214, 18.987], [0.181, 2.333, 18.79], [-7.275, 9.693, 19.053], [-4.126, 3.072, 19.023], [-9.173, 7.121, 19.021], [-2.146, 5.996, 18.948], [-5.392, 8.358, 20.224], [-2.106, 1.574, 19.965], [-7.419, 5.56, 20.252], [-0.206, 4.533, 20.128], [-8.958, 9.527, 21.01], [-1.821, 7.768, 20.952], [-10.865, 6.607, 20.905], [-3.787, 4.98, 20.966], [-5.72, 6.437, 22.105], [1.266, 5.325, 22.233], [-7.749, 3.529, 22.098], [-0.687, 2.418, 22.024], [-6.58, 9.952, 22.087], [-3.53, 2.556, 21.983], [-8.555, 7.166, 22.11], [-1.575, 5.436, 22.167], [-3.41, 6.916, 23.331], [3.582, 5.767, 23.25], [-5.378, 4.04, 23.165], [1.515, 2.893, 23.239], [-6.896, 7.981, 24.007], [-0.175, 6.288, 24.242], [-8.897, 5.171, 23.907], [-2.034, 3.325, 24.077], [-5.14, 6.387, 25.182], [1.86, 4.791, 25.172], [-7.036, 3.841, 25.132], [-0.12, 1.853, 25.277], [-7.129, 10.357, 25.216], [-4.309, 2.949, 25.354], [-9.211, 7.502, 25.207], [-2.444, 5.518, 25.432], [-5.213, 8.815, 26.241], [-2.398, 1.43, 26.421], [-7.342, 6.097, 26.396], [-0.388, 4.214, 26.376]]}, "structure_relaxed_in_r2scan": {"lattice_angstrom": [[4.013, 5.676, 0.0], [-12.04, 5.676, 0.0], [-0.186, 0.825, 44.157]], "species": ["Ga", "Ga", "Ga", "Ga", "Au", "Au", "Au", "Au", "Au", "Au", "Au", "Au", "Ga", "Ga", "Ga", "Ga", "Ga", "Ga", "Ga", "Ga", "Ge", "Ge", "Ge", "Ge", "Ge", "Ge", "Ge", "Ge", "Ge", "Ge", "Ge", "Ge", "Ge", "Ge", "Ge", "Ge", "Ge", "Ge", "Ge", "Ge", "Ge", "Ge", "Ge", "Ge", "Ge", "Ge", "Ge", "Ge", "Ge", "Ge", "Ge", "Ge", "Ge", "Ge", "Ge", "Ge", "Ge", "Ge", "Ge", "Ge", "Ge", "Ge", "Ge", "Ge", "Ge", "Ge", "Ge", "Ge", "Ge", "Ge", "Ge", "Ge", "Ge", "Ge", "Ge", "Ge", "Ge", "Ge", "Ge", "Ge", "Ge", "Ge", "Ge", "Ge", "Ge", "Ge", "Ge", "Ge", "Ge", "Ge", "Ge", "Ge", "Ge", "Ge", "Ge", "Ge", "Ge", "Ge", "Ge", "Ge", "Ge", "Ge", "Ge", "Ge", "Ge", "Ge", "Ge", "Ge", "Ge", "Ge", "Ge", "Ge", "Ge", "Ge", "Ge", "Ge", "Ge", "Ge", "Ge", "Ge", "Ge", "Ge", "Ge", "Ge", "Ga", "Ga", "Ga", "Ga", "Ga", "Ga", "Ga", "Ga", "Au", "Au", "Au", "Au", "Au", "Au", "Au", "Au", "Ga", "Ga", "Ga", "Ga", "Ga", "Ga", "Ga", "Ga", "Au", "Au", "Au", "Au", "Au", "Au", "Au", "Au", "Ga", "Ga", "Ga", "Ga", "Ga", "Ga", "Ga", "Ga", "Au", "Au", "Au", "Au", "Au", "Au", "Au", "Au", "Ga", "Ga", "Ga", "Ga", "Ga", "Ga", "Ga", "Ga", "Au", "Au", "Au", "Au", "Au", "Au", "Au", "Au", "Ga", "Ga", "Ga", "Ga"], "cartesian_positions_angstrom": [[-8.601, 8.711, -17.116], [-2.027, 6.852, -17.195], [-3.97, 3.966, -16.921], [-10.418, 5.798, -16.938], [-0.294, 1.506, -15.862], [-6.388, 9.157, -15.886], [0.26, 7.179, -15.856], [1.563, 4.362, -15.865], [-1.628, 4.396, -15.787], [-8.243, 6.627, -15.712], [-5.846, 5.026, -15.504], [-3.979, 7.573, -15.528], [-8.22, 10.589, -14.609], [-10.194, 7.806, -14.517], [-1.708, 8.21, -14.552], [-8.326, 4.415, -14.514], [-3.542, 5.335, -14.3], [-1.979, 2.289, -14.206], [-6.214, 7.262, -14.138], [0.017, 5.366, -14.085], [-8.05, 9.92, -12.168], [1.985, 2.806, -12.113], [-5.93, 2.879, -12.086], [-8.075, 4.106, -12.065], [-3.964, 4.398, -12.021], [-6.101, 8.396, -11.957], [0.044, 4.306, -11.891], [-1.998, 2.947, -11.883], [-10.046, 7.07, -10.092], [-8.025, 11.319, -10.11], [-8.068, 5.613, -10.092], [-1.966, 7.15, -10.05], [-3.992, 5.756, -10.002], [-1.97, 1.417, -9.991], [-6.077, 7.037, -9.967], [0.026, 5.732, -9.944], [-10.028, 8.486, -8.059], [-8.035, 9.937, -8.055], [-3.994, 4.278, -8.036], [-6.014, 2.865, -8.03], [-8.05, 4.249, -8.044], [-6.046, 8.502, -8.014], [-1.988, 2.849, -8.009], [0.022, 4.254, -8.003], [-6.02, 7.095, -6.02], [-2.007, 7.095, -6.02], [-10.033, 7.095, -6.02], [-2.007, 1.419, -6.02], [-8.027, 5.676, -6.02], [-4.013, 5.676, -6.02], [0.0, 0.0, -6.02], [0.0, 5.676, -6.02], [-8.027, 4.257, -4.013], [-4.013, 4.257, -4.013], [-8.027, 9.932, -4.013], [0.0, 4.257, -4.013], [-6.02, 8.514, -4.013], [-6.02, 2.838, -4.013], [2.007, 2.838, -4.013], [-2.007, 2.838, -4.013], [-6.02, 7.095, -2.007], [-2.007, 7.095, -2.007], [-10.033, 7.095, -2.007], [-2.007, 1.419, -2.007], [-8.027, 5.676, -2.007], [-4.013, 5.676, -2.007], [0.0, 0.0, -2.007], [0.0, 5.676, -2.007], [-8.027, 4.257, 0.0], [-4.013, 4.257, 0.0], [-8.027, 9.932, 0.0], [0.0, 4.257, 0.0], [-6.02, 8.514, 0.0], [-6.02, 2.838, 0.0], [2.007, 2.838, 0.0], [-2.007, 2.838, 0.0], [-6.02, 7.095, 2.007], [-2.007, 7.095, 2.007], [-10.033, 7.095, 2.007], [-2.007, 1.419, 2.007], [-8.027, 5.676, 2.007], [-4.013, 5.676, 2.007], [0.0, 0.0, 2.007], [0.0, 5.676, 2.007], [-8.027, 4.257, 4.013], [-4.013, 4.257, 4.013], [-8.027, 9.932, 4.013], [0.0, 4.257, 4.013], [-6.02, 8.514, 4.013], [-6.02, 2.838, 4.013], [2.007, 2.838, 4.013], [-2.007, 2.838, 4.013], [-6.02, 7.095, 6.02], [-2.007, 7.095, 6.02], [-10.033, 7.095, 6.02], [-2.007, 1.419, 6.02], [-8.027, 5.676, 6.02], [-4.013, 5.676, 6.02], [0.0, 0.0, 6.02], [0.0, 5.676, 6.02], [-0.02, 4.243, 8.011], [-2.031, 2.841, 8.004], [-8.004, 4.269, 8.017], [-8.035, 9.905, 8.032], [-5.998, 8.52, 8.046], [-10.054, 8.49, 8.038], [-2.002, 8.507, 8.057], [-4.023, 4.284, 8.061], [-2.039, 1.361, 9.945], [-0.044, 5.674, 9.994], [-7.976, 5.729, 9.978], [-10.061, 7.013, 10.009], [3.966, 5.62, 10.054], [-5.985, 7.155, 10.096], [-2.015, 7.121, 10.11], [-4.007, 5.694, 10.1], [-0.021, 4.146, 11.89], [-2.059, 2.778, 11.897], [-7.95, 4.363, 11.968], [-10.094, 8.374, 12.028], [-5.985, 8.662, 12.07], [-8.128, 9.896, 12.095], [-4.001, 4.277, 12.124], [-1.991, 8.511, 12.172], [-2.04, 1.699, 14.087], [-7.815, 5.475, 14.16], [-0.052, 4.791, 14.22], [-10.54, 7.429, 14.303], [-5.785, 8.35, 14.52], [-8.333, 10.212, 14.571], [-3.877, 4.95, 14.532], [-1.84, 7.823, 14.614], [-10.065, 5.204, 15.525], [-8.24, 7.714, 15.513], [-5.81, 6.144, 15.747], [-0.412, 2.679, 15.802], [-3.592, 2.7, 15.864], [1.728, 5.565, 15.868], [-3.69, 9.234, 15.891], [-1.74, 5.562, 15.882], [1.922, 3.084, 16.95], [0.01, 0.208, 17.196], [-3.65, 6.942, 17.0], [-5.479, 4.01, 17.089], [-6.946, 7.476, 17.806], [0.107, 6.417, 17.753], [-9.015, 4.652, 17.898], [-1.901, 3.596, 17.779], [-5.12, 6.014, 18.987], [2.064, 4.927, 18.834], [-7.141, 3.207, 19.016], [0.116, 2.263, 18.848], [-7.222, 9.777, 19.013], [-4.135, 3.037, 19.04], [-9.213, 7.049, 18.86], [-2.155, 5.945, 18.939], [-5.401, 8.376, 20.249], [-2.15, 1.553, 20.018], [-7.423, 5.614, 20.219], [-0.201, 4.516, 20.111], [-8.922, 9.499, 20.964], [-1.829, 7.732, 20.946], [-10.808, 6.601, 20.878], [-3.784, 4.948, 20.938], [-5.727, 6.41, 22.103], [1.304, 5.338, 22.16], [-7.727, 3.558, 22.087], [-0.664, 2.454, 22.01], [-6.578, 9.937, 22.073], [-3.555, 2.542, 22.031], [-8.544, 7.181, 22.092], [-1.576, 5.411, 22.159], [-3.456, 6.928, 23.321], [3.606, 5.809, 23.224], [-5.392, 4.068, 23.196], [1.532, 2.927, 23.25], [-6.874, 7.944, 24.008], [-0.112, 6.324, 24.169], [-8.875, 5.154, 23.874], [-2.019, 3.357, 24.06], [-5.082, 6.472, 25.319], [1.892, 4.85, 25.129], [-7.068, 3.768, 25.158], [-0.084, 1.916, 25.248], [-7.115, 10.377, 25.16], [-4.295, 2.972, 25.314], [-9.185, 7.488, 25.188], [-2.364, 5.592, 25.351], [-5.271, 8.88, 26.268], [-2.347, 1.468, 26.417], [-7.351, 6.057, 26.376], [-0.33, 4.272, 26.398]]}}, {"contact_face": "(001)", "contact_strains_percent": [6.1, -3.9], "area_angstrom2": 113.9, "formula": "Au39Ga37Ge140", "electron_barrier_eV": 0.71, "hole_barrier_eV": -0.06, "interface_energy_J_per_m2": 0.72, "k_mesh": [4, 2, 1], "largest_force_eV_per_angstrom": 0.061, "relaxation_settled": true, "thickest_mixed_layer_angstrom": 0.0, "contact_atoms": 76, "contact_atoms_over_3.6_angstrom_from_the_semiconductors": 51, "structure_from_the_learned_potential": {"lattice_angstrom": [[-8.027, 5.676, 0.0], [-4.013, -11.351, 0.0], [-5.282, 0.637, 40.953]], "species": ["Ga", "Ga", "Ga", "Ga", "Ga", "Ga", "Ga", "Ga", "Ga", "Ga", "Ga", "Au", "Au", "Au", "Au", "Au", "Au", "Au", "Au", "Au", "Ga", "Ga", "Ge", "Ge", "Ge", "Ge", "Ge", "Ge", "Ge", "Ge", "Ge", "Ge", "Ge", "Ge", "Ge", "Ge", "Ge", "Ge", "Ge", "Ge", "Ge", "Ge", "Ge", "Ge", "Ge", "Ge", "Ge", "Ge", "Ge", "Ge", "Ge", "Ge", "Ge", "Ge", "Ge", "Ge", "Ge", "Ge", "Ge", "Ge", "Ge", "Ge", "Ge", "Ge", "Ge", "Ge", "Ge", "Ge", "Ge", "Ge", "Ge", "Ge", "Ge", "Ge", "Ge", "Ge", "Ge", "Ge", "Ge", "Ge", "Ge", "Ge", "Ge", "Ge", "Ge", "Ge", "Ge", "Ge", "Ge", "Ge", "Ge", "Ge", "Ge", "Ge", "Ge", "Ge", "Ge", "Ge", "Ge", "Ge", "Ge", "Ge", "Ge", "Ge", "Ge", "Ge", "Ge", "Ge", "Ge", "Ge", "Ge", "Ge", "Ge", "Ge", "Ge", "Ge", "Ge", "Ge", "Ge", "Ge", "Ge", "Ge", "Ge", "Ge", "Ge", "Ge", "Ge", "Ge", "Ge", "Ge", "Ge", "Ge", "Ge", "Ge", "Ge", "Ge", "Ge", "Ge", "Ge", "Ge", "Ge", "Ge", "Ge", "Ge", "Ge", "Ge", "Ge", "Ge", "Ge", "Ge", "Ge", "Ge", "Ge", "Ge", "Ge", "Ge", "Ge", "Ge", "Ge", "Ge", "Ge", "Ge", "Ga", "Ga", "Ga", "Ga", "Ga", "Au", "Au", "Au", "Au", "Au", "Au", "Au", "Ga", "Au", "Au", "Ga", "Au", "Ga", "Ga", "Ga", "Ga", "Ga", "Ga", "Au", "Au", "Au", "Au", "Au", "Au", "Au", "Au", "Au", "Au", "Ga", "Ga", "Ga", "Ga", "Ga", "Ga", "Ga", "Ga", "Ga", "Ga", "Ga", "Au", "Au", "Au", "Au", "Au", "Au", "Au", "Au", "Au", "Au"], "cartesian_positions_angstrom": [[-7.812, -6.76, -17.281], [-9.337, -3.515, -16.487], [-2.12, -2.324, -16.394], [-2.218, -5.927, -16.638], [-2.308, 0.511, -16.68], [-4.298, 2.816, -15.2], [-10.17, -6.181, -15.782], [-5.963, -0.806, -15.708], [-4.174, -8.354, -15.123], [-5.759, -4.622, -13.818], [-7.811, 2.498, -15.322], [-7.008, -3.222, -15.686], [-4.267, -2.777, -15.156], [-6.173, -9.83, -14.355], [-0.376, -0.696, -14.513], [-8.521, -0.254, -14.522], [-3.587, -5.943, -14.402], [-7.843, -5.992, -14.48], [-5.972, 1.232, -14.143], [-10.265, -4.126, -14.215], [-3.874, -0.32, -13.955], [-2.092, -3.877, -14.014], [-6.024, -8.511, -12.19], [-8.024, -7.037, -12.173], [-6.0, 2.804, -12.146], [-6.032, -2.899, -12.023], [-8.042, -1.414, -12.29], [-8.008, 4.281, -12.139], [-4.021, -7.023, -12.111], [-10.066, -2.845, -12.093], [-4.001, -1.514, -11.851], [-1.95, -2.823, -11.837], [-6.005, -9.895, -10.119], [-3.995, -11.321, -10.11], [-6.056, -4.253, -9.988], [-8.049, -5.685, -10.085], [-10.026, -4.223, -10.06], [-6.035, 1.445, -10.077], [-4.038, -5.666, -10.048], [-7.99, -0.07, -10.153], [-4.015, 0.05, -9.993], [-1.97, -4.337, -9.968], [-6.02, -8.527, -8.057], [-6.022, -2.826, -8.004], [-8.026, 4.288, -8.068], [-8.032, -7.094, -8.053], [-10.025, -2.837, -8.032], [-6.035, 2.837, -8.041], [-4.017, -7.095, -8.04], [-8.019, -1.401, -8.061], [-4.002, -1.412, -8.02], [-1.99, -2.844, -8.017], [-6.02, -4.257, -6.02], [-6.02, 1.419, -6.02], [-2.007, -4.257, -6.02], [-2.007, 1.419, -6.02], [-10.033, -4.257, -6.02], [-4.013, 0.0, -6.02], [-8.027, -5.676, -6.02], [0.0, 0.0, -6.02], [-4.013, -5.676, -6.02], [-8.027, 0.0, -6.02], [-4.013, -1.419, -4.013], [-8.027, -7.095, -4.013], [-8.027, 4.257, -4.013], [-4.013, -7.095, -4.013], [-8.027, -1.419, -4.013], [-6.02, -8.514, -4.013], [-6.02, -2.838, -4.013], [-10.033, -2.838, -4.013], [-2.007, -2.838, -4.013], [-6.02, 2.838, -4.013], [-2.007, 1.419, -2.007], [-6.02, -4.257, -2.007], [-10.033, -4.257, -2.007], [-2.007, -4.257, -2.007], [-6.02, 1.419, -2.007], [-4.013, -5.676, -2.007], [-4.013, 0.0, -2.007], [-8.027, 0.0, -2.007], [0.0, 0.0, -2.007], [-8.027, -5.676, -2.007], [-4.013, -7.095, 0.0], [-4.013, -1.419, 0.0], [-8.027, -1.419, 0.0], [-8.027, 4.257, 0.0], [-8.027, -7.095, 0.0], [-2.007, -2.838, 0.0], [-6.02, -8.514, 0.0], [-6.02, 2.838, 0.0], [-10.033, -2.838, 0.0], [-6.02, -2.838, 0.0], [-2.007, -4.257, 2.007], [-2.007, 1.419, 2.007], [-6.02, 1.419, 2.007], [-10.033, -4.257, 2.007], [-6.02, -4.257, 2.007], [0.0, 0.0, 2.007], [-4.013, -5.676, 2.007], [-8.027, -5.676, 2.007], [-8.027, 0.0, 2.007], [-4.013, 0.0, 2.007], [-8.027, 4.257, 4.013], [-4.013, -7.095, 4.013], [-8.027, -7.095, 4.013], [-8.027, -1.419, 4.013], [-4.013, -1.419, 4.013], [-10.033, -2.838, 4.013], [-2.007, -2.838, 4.013], [-6.02, -2.838, 4.013], [-6.02, 2.838, 4.013], [-6.02, -8.514, 4.013], [-10.033, -4.257, 6.02], [-2.007, -4.257, 6.02], [-6.02, -4.257, 6.02], [-6.02, 1.419, 6.02], [-2.007, 1.419, 6.02], [-8.027, 0.0, 6.02], [0.0, 0.0, 6.02], [-4.013, 0.0, 6.02], [-8.027, -5.676, 6.02], [-4.013, -5.676, 6.02], [-8.029, 4.25, 8.022], [-10.038, -2.832, 8.024], [-4.012, -1.423, 8.025], [-8.032, -7.098, 8.022], [-6.016, -8.511, 8.027], [-4.015, -7.076, 8.056], [-6.023, -2.844, 8.041], [-2.008, -2.855, 8.049], [-8.028, -1.41, 8.048], [-6.024, 2.825, 8.045], [-10.043, -4.244, 10.031], [-8.026, 5.659, 10.032], [-4.012, -0.003, 10.03], [-1.996, 1.422, 10.034], [-8.037, -5.678, 10.026], [-6.027, -4.248, 10.069], [-4.018, -5.673, 10.098], [-2.011, -4.253, 10.088], [-6.023, 1.416, 10.072], [-8.028, -0.012, 10.086], [-10.036, -2.799, 12.024], [-8.047, 4.206, 12.019], [-4.026, -1.403, 12.044], [-5.994, -8.486, 12.028], [-8.043, -7.138, 12.001], [-2.042, -2.864, 12.124], [-6.013, -2.85, 12.102], [-4.004, -7.042, 12.16], [-6.045, 2.791, 12.119], [-8.018, -1.408, 12.127], [-10.03, -4.293, 13.936], [-8.021, 5.639, 13.979], [-1.992, 1.409, 13.98], [-4.039, 0.059, 14.005], [-8.004, -5.669, 13.94], [-5.973, -4.26, 14.149], [-2.003, -4.194, 14.23], [-3.964, -5.735, 14.307], [-8.069, -0.047, 14.19], [-6.077, 1.463, 14.23], [-9.897, -3.196, 16.139], [-3.992, -1.384, 15.988], [-7.953, 4.662, 16.264], [-8.41, -6.735, 16.095], [-5.632, -9.012, 16.219], [-6.096, -2.803, 16.183], [-3.851, -7.036, 16.493], [-1.926, -2.88, 16.38], [-6.133, 2.798, 16.42], [-8.598, -1.009, 16.48], [-8.023, -4.566, 17.513], [-11.766, -4.363, 17.594], [-5.363, -5.006, 17.412], [-5.897, -0.226, 17.468], [-2.118, -0.234, 17.555], [-8.147, 1.35, 17.538], [-6.671, -7.312, 17.861], [-3.937, 1.677, 17.507], [-7.339, -2.223, 18.533], [-2.12, -6.283, 18.505], [-2.426, -2.735, 18.893], [-9.923, -7.414, 18.702], [-9.816, -3.847, 19.228], [-7.29, 5.633, 20.103], [-4.194, -7.719, 19.366], [-6.514, 1.578, 19.675], [-4.023, -4.65, 19.545], [-5.474, -2.281, 20.352], [-1.956, -0.749, 20.479], [-3.661, 2.377, 20.089], [-1.232, -4.594, 20.417], [-8.158, -6.02, 20.029], [-9.207, -1.831, 20.63], [-4.265, -0.164, 19.517], [-4.917, -9.55, 21.044], [-5.707, -6.318, 20.888], [-7.945, 3.3, 21.061], [-7.375, -3.834, 21.11], [-7.064, -0.408, 21.331], [-9.795, -5.68, 22.201], [-11.358, -2.382, 22.535], [-5.367, 1.951, 22.104], [-3.468, -4.572, 22.155], [-3.656, -1.768, 22.305], [-8.942, -3.387, 23.129], [-9.476, -0.353, 23.143], [-7.718, -7.341, 22.574], [-1.54, -3.035, 23.157], [-2.862, 1.004, 22.578], [-2.944, -10.696, 24.454], [-5.117, -6.141, 23.46], [-6.764, 3.586, 23.499], [-5.757, -3.287, 23.197], [-5.472, -0.255, 23.481]]}, "structure_relaxed_in_r2scan": {"lattice_angstrom": [[-8.027, 5.676, 0.0], [-4.013, -11.351, 0.0], [-5.329, 0.955, 40.891]], "species": ["Ga", "Ga", "Ga", "Ga", "Ga", "Ga", "Ga", "Ga", "Ga", "Ga", "Ga", "Au", "Au", "Au", "Au", "Au", "Au", "Au", "Au", "Au", "Ga", "Ga", "Ge", "Ge", "Ge", "Ge", "Ge", "Ge", "Ge", "Ge", "Ge", "Ge", "Ge", "Ge", "Ge", "Ge", "Ge", "Ge", "Ge", "Ge", "Ge", "Ge", "Ge", "Ge", "Ge", "Ge", "Ge", "Ge", "Ge", "Ge", "Ge", "Ge", "Ge", "Ge", "Ge", "Ge", "Ge", "Ge", "Ge", "Ge", "Ge", "Ge", "Ge", "Ge", "Ge", "Ge", "Ge", "Ge", "Ge", "Ge", "Ge", "Ge", "Ge", "Ge", "Ge", "Ge", "Ge", "Ge", "Ge", "Ge", "Ge", "Ge", "Ge", "Ge", "Ge", "Ge", "Ge", "Ge", "Ge", "Ge", "Ge", "Ge", "Ge", "Ge", "Ge", "Ge", "Ge", "Ge", "Ge", "Ge", "Ge", "Ge", "Ge", "Ge", "Ge", "Ge", "Ge", "Ge", "Ge", "Ge", "Ge", "Ge", "Ge", "Ge", "Ge", "Ge", "Ge", "Ge", "Ge", "Ge", "Ge", "Ge", "Ge", "Ge", "Ge", "Ge", "Ge", "Ge", "Ge", "Ge", "Ge", "Ge", "Ge", "Ge", "Ge", "Ge", "Ge", "Ge", "Ge", "Ge", "Ge", "Ge", "Ge", "Ge", "Ge", "Ge", "Ge", "Ge", "Ge", "Ge", "Ge", "Ge", "Ge", "Ge", "Ge", "Ge", "Ge", "Ge", "Ge", "Ge", "Ge", "Ge", "Ga", "Ga", "Ga", "Ga", "Ga", "Au", "Au", "Au", "Au", "Au", "Au", "Au", "Ga", "Au", "Au", "Ga", "Au", "Ga", "Ga", "Ga", "Ga", "Ga", "Ga", "Au", "Au", "Au", "Au", "Au", "Au", "Au", "Au", "Au", "Au", "Ga", "Ga", "Ga", "Ga", "Ga", "Ga", "Ga", "Ga", "Ga", "Ga", "Ga", "Au", "Au", "Au", "Au", "Au", "Au", "Au", "Au", "Au", "Au"], "cartesian_positions_angstrom": [[-7.793, -7.15, -17.131], [-9.217, -3.89, -16.449], [-2.099, -2.56, -16.539], [-2.121, -6.073, -16.567], [-2.31, 0.242, -16.524], [-4.381, 2.939, -14.858], [-10.228, -6.428, -15.673], [-6.174, -0.989, -15.451], [-4.09, -8.308, -15.117], [-5.619, -4.561, -13.78], [-7.743, 2.671, -15.26], [-6.84, -3.511, -15.865], [-4.226, -2.739, -15.214], [-6.198, -9.724, -14.314], [-0.556, -0.644, -14.417], [-8.508, -0.209, -14.427], [-3.483, -5.892, -14.34], [-7.873, -5.724, -14.19], [-6.017, 1.189, -14.031], [-10.353, -4.271, -14.184], [-3.849, -0.326, -14.058], [-2.028, -3.766, -14.046], [-6.008, -8.443, -12.152], [-8.024, -7.032, -12.059], [-6.018, 2.849, -12.092], [-6.024, -2.883, -11.984], [-8.054, -1.442, -12.242], [-8.026, 4.303, -12.082], [-4.007, -6.986, -12.071], [-10.097, -2.847, -12.14], [-4.009, -1.466, -11.888], [-1.966, -2.798, -11.831], [-6.002, -9.882, -10.11], [-3.999, -11.299, -10.073], [-6.05, -4.241, -9.959], [-8.06, -5.642, -10.028], [-10.036, -4.195, -10.061], [-6.036, 1.426, -10.062], [-4.04, -5.645, -10.012], [-8.006, -0.064, -10.129], [-4.006, 0.059, -9.993], [-1.98, -4.322, -9.962], [-6.026, -8.514, -8.051], [-6.023, -2.811, -7.99], [-8.026, 4.283, -8.058], [-8.041, -7.099, -8.038], [-10.034, -2.824, -8.027], [-6.039, 2.84, -8.039], [-4.023, -7.097, -8.028], [-8.024, -1.407, -8.05], [-4.0, -1.412, -8.021], [-1.989, -2.836, -8.011], [-6.02, -4.257, -6.02], [-6.02, 1.419, -6.02], [-2.007, -4.257, -6.02], [-2.007, 1.419, -6.02], [-10.033, -4.257, -6.02], [-4.013, 0.0, -6.02], [-8.027, -5.676, -6.02], [0.0, 0.0, -6.02], [-4.013, -5.676, -6.02], [-8.027, 0.0, -6.02], [-4.013, -1.419, -4.013], [-8.027, -7.095, -4.013], [-8.027, 4.257, -4.013], [-4.013, -7.095, -4.013], [-8.027, -1.419, -4.013], [-6.02, -8.514, -4.013], [-6.02, -2.838, -4.013], [-10.033, -2.838, -4.013], [-2.007, -2.838, -4.013], [-6.02, 2.838, -4.013], [-2.007, 1.419, -2.007], [-6.02, -4.257, -2.007], [-10.033, -4.257, -2.007], [-2.007, -4.257, -2.007], [-6.02, 1.419, -2.007], [-4.013, -5.676, -2.007], [-4.013, 0.0, -2.007], [-8.027, 0.0, -2.007], [0.0, 0.0, -2.007], [-8.027, -5.676, -2.007], [-4.013, -7.095, 0.0], [-4.013, -1.419, 0.0], [-8.027, -1.419, 0.0], [-8.027, 4.257, 0.0], [-8.027, -7.095, 0.0], [-2.007, -2.838, 0.0], [-6.02, -8.514, 0.0], [-6.02, 2.838, 0.0], [-10.033, -2.838, 0.0], [-6.02, -2.838, 0.0], [-2.007, -4.257, 2.007], [-2.007, 1.419, 2.007], [-6.02, 1.419, 2.007], [-10.033, -4.257, 2.007], [-6.02, -4.257, 2.007], [0.0, 0.0, 2.007], [-4.013, -5.676, 2.007], [-8.027, -5.676, 2.007], [-8.027, 0.0, 2.007], [-4.013, 0.0, 2.007], [-8.027, 4.257, 4.013], [-4.013, -7.095, 4.013], [-8.027, -7.095, 4.013], [-8.027, -1.419, 4.013], [-4.013, -1.419, 4.013], [-10.033, -2.838, 4.013], [-2.007, -2.838, 4.013], [-6.02, -2.838, 4.013], [-6.02, 2.838, 4.013], [-6.02, -8.514, 4.013], [-10.033, -4.257, 6.02], [-2.007, -4.257, 6.02], [-6.02, -4.257, 6.02], [-6.02, 1.419, 6.02], [-2.007, 1.419, 6.02], [-8.027, 0.0, 6.02], [0.0, 0.0, 6.02], [-4.013, 0.0, 6.02], [-8.027, -5.676, 6.02], [-4.013, -5.676, 6.02], [-8.03, 4.25, 8.02], [-10.038, -2.834, 8.023], [-4.012, -1.426, 8.014], [-8.032, -7.098, 8.021], [-6.018, -8.508, 8.021], [-4.014, -7.085, 8.047], [-6.024, -2.841, 8.035], [-2.007, -2.848, 8.037], [-8.028, -1.415, 8.036], [-6.024, 2.831, 8.04], [-10.046, -4.254, 10.025], [-8.032, 5.664, 10.026], [-4.015, 0.002, 10.004], [-2.002, 1.416, 10.019], [-8.036, -5.67, 10.02], [-6.024, -4.258, 10.054], [-4.016, -5.67, 10.075], [-2.009, -4.258, 10.062], [-6.02, 1.416, 10.062], [-8.026, -0.006, 10.058], [-10.04, -2.806, 12.011], [-8.041, 4.207, 12.012], [-4.022, -1.405, 12.003], [-6.003, -8.481, 12.003], [-8.043, -7.126, 11.997], [-2.042, -2.86, 12.085], [-6.018, -2.84, 12.068], [-4.007, -7.057, 12.123], [-6.036, 2.806, 12.102], [-8.019, -1.416, 12.081], [-10.047, -4.264, 13.959], [-8.036, 5.662, 13.961], [-2.019, 1.408, 13.954], [-4.058, 0.053, 13.962], [-8.017, -5.642, 13.946], [-5.969, -4.257, 14.112], [-2.01, -4.238, 14.151], [-3.984, -5.738, 14.25], [-8.062, -0.04, 14.113], [-6.079, 1.462, 14.189], [-10.004, -3.218, 16.186], [-3.948, -1.445, 15.886], [-7.992, 4.683, 16.247], [-8.432, -6.771, 16.078], [-5.651, -8.946, 16.155], [-6.063, -2.801, 16.158], [-3.915, -7.005, 16.45], [-1.841, -2.886, 16.246], [-6.173, 2.779, 16.399], [-8.449, -1.116, 16.364], [-8.021, -4.544, 17.462], [-11.916, -4.384, 17.631], [-5.379, -4.988, 17.383], [-5.813, -0.192, 17.428], [-2.202, -0.347, 17.565], [-8.139, 1.282, 17.513], [-6.707, -7.325, 17.878], [-3.891, 1.665, 17.522], [-7.357, -2.21, 18.531], [-2.098, -6.39, 18.324], [-2.426, -2.73, 18.813], [-9.829, -7.419, 18.69], [-9.859, -3.897, 19.148], [-7.274, 5.593, 20.092], [-4.22, -7.702, 19.378], [-6.343, 1.576, 19.69], [-3.968, -4.674, 19.496], [-5.508, -2.303, 20.319], [-1.907, -0.795, 20.456], [-3.492, 2.412, 20.195], [-1.105, -4.594, 20.129], [-8.166, -5.994, 20.056], [-9.278, -1.853, 20.537], [-4.227, -0.163, 19.578], [-4.972, -9.606, 21.015], [-5.741, -6.227, 20.878], [-7.875, 3.256, 21.062], [-7.408, -3.819, 21.198], [-7.097, -0.404, 21.296], [-9.888, -5.632, 22.267], [-11.421, -2.283, 22.33], [-5.303, 2.051, 22.108], [-3.439, -4.573, 22.083], [-3.664, -1.769, 22.211], [-9.109, -3.355, 23.141], [-9.378, -0.292, 22.977], [-7.758, -7.21, 22.735], [-1.526, -3.048, 23.042], [-2.872, 0.906, 22.626], [-2.994, -10.768, 24.649], [-5.073, -6.074, 23.423], [-6.787, 3.588, 23.557], [-5.69, -3.252, 23.272], [-5.494, -0.191, 23.393]]}}, {"contact_face": "(001)", "contact_strains_percent": [5.5, -3.3], "area_angstrom2": 113.9, "formula": "Au38Ga37Ge130", "electron_barrier_eV": 0.75, "hole_barrier_eV": -0.09, "interface_energy_J_per_m2": 0.78, "k_mesh": [4, 2, 1], "largest_force_eV_per_angstrom": 0.074, "relaxation_settled": true, "thickest_mixed_layer_angstrom": 0.0, "contact_atoms": 75, "contact_atoms_over_3.6_angstrom_from_the_semiconductors": 49, "structure_from_the_learned_potential": {"lattice_angstrom": [[4.013, 5.676, 0.0], [-12.04, 11.351, 0.0], [-2.897, 1.012, 38.693]], "species": ["Ga", "Ga", "Ga", "Ga", "Ga", "Ga", "Ga", "Ga", "Ga", "Ga", "Ga", "Au", "Au", "Au", "Au", "Au", "Au", "Au", "Au", "Au", "Ga", "Ga", "Ga", "Ge", "Ge", "Ge", "Ge", "Ge", "Ge", "Ge", "Ge", "Ge", "Ge", "Ge", "Ge", "Ge", "Ge", "Ge", "Ge", "Ge", "Ge", "Ge", "Ge", "Ge", "Ge", "Ge", "Ge", "Ge", "Ge", "Ge", "Ge", "Ge", "Ge", "Ge", "Ge", "Ge", "Ge", "Ge", "Ge", "Ge", "Ge", "Ge", "Ge", "Ge", "Ge", "Ge", "Ge", "Ge", "Ge", "Ge", "Ge", "Ge", "Ge", "Ge", "Ge", "Ge", "Ge", "Ge", "Ge", "Ge", "Ge", "Ge", "Ge", "Ge", "Ge", "Ge", "Ge", "Ge", "Ge", "Ge", "Ge", "Ge", "Ge", "Ge", "Ge", "Ge", "Ge", "Ge", "Ge", "Ge", "Ge", "Ge", "Ge", "Ge", "Ge", "Ge", "Ge", "Ge", "Ge", "Ge", "Ge", "Ge", "Ge", "Ge", "Ge", "Ge", "Ge", "Ge", "Ge", "Ge", "Ge", "Ge", "Ge", "Ge", "Ge", "Ge", "Ge", "Ge", "Ge", "Ge", "Ge", "Ge", "Ge", "Ge", "Ge", "Ge", "Ge", "Ge", "Ge", "Ge", "Ge", "Ge", "Ge", "Ge", "Ge", "Ge", "Ge", "Ge", "Ge", "Ge", "Ge", "Ge", "Ge", "Ga", "Ga", "Ga", "Au", "Au", "Au", "Au", "Au", "Au", "Au", "Au", "Au", "Ga", "Ga", "Ga", "Ga", "Ga", "Ga", "Ga", "Ga", "Ga", "Ga", "Au", "Au", "Au", "Au", "Au", "Au", "Au", "Au", "Au", "Au", "Ga", "Ga", "Ga", "Ga", "Ga", "Ga", "Ga", "Ga", "Ga", "Ga", "Au", "Au", "Au", "Au", "Au", "Au", "Au", "Au", "Au", "Au"], "cartesian_positions_angstrom": [[-5.352, 9.706, -18.211], [0.126, 8.428, -16.888], [-5.561, 6.375, -16.838], [-8.572, 13.008, -16.464], [1.919, 5.124, -16.191], [-7.055, 9.784, -15.995], [-1.359, 5.966, -16.275], [-2.603, 9.909, -15.298], [-9.759, 10.389, -15.344], [-8.198, 7.469, -15.385], [0.471, 2.775, -15.177], [-2.213, 3.688, -15.255], [-3.477, 7.404, -15.664], [-6.612, 13.624, -14.634], [-4.954, 10.696, -14.611], [-0.948, 7.976, -14.499], [-8.29, 17.118, -14.471], [0.057, 5.19, -14.257], [-9.687, 12.728, -14.125], [-6.034, 6.749, -14.243], [-7.503, 11.326, -13.819], [-3.834, 5.357, -14.073], [1.618, 7.132, -13.808], [-4.113, 9.843, -12.296], [-1.935, 8.565, -12.198], [-6.028, 8.245, -12.179], [-6.11, 14.325, -12.216], [-8.085, 15.833, -12.236], [-9.937, 14.176, -12.083], [0.065, 4.196, -11.964], [-7.955, 9.801, -11.974], [-1.981, 2.853, -11.839], [-3.952, 4.309, -11.85], [-6.047, 12.791, -10.198], [-4.067, 11.29, -10.211], [-1.986, 7.162, -10.114], [-6.064, 7.041, -10.05], [0.001, 5.688, -10.019], [-9.985, 12.768, -10.06], [-8.007, 11.304, -10.035], [-12.013, 11.369, -10.071], [-3.996, 5.756, -9.931], [2.025, 7.067, -9.921], [-6.012, 14.147, -8.09], [-2.014, 8.533, -8.055], [-4.051, 9.951, -8.095], [-6.042, 8.486, -8.05], [-10.008, 14.185, -8.039], [0.011, 4.257, -8.02], [-7.996, 15.611, -8.058], [-8.029, 9.919, -8.015], [-2.0, 2.852, -7.98], [-4.006, 4.264, -7.998], [-6.02, 12.77, -6.02], [-2.007, 7.095, -6.02], [-6.02, 7.095, -6.02], [-10.033, 12.77, -6.02], [2.007, 7.095, -6.02], [-8.027, 11.351, -6.02], [-4.013, 5.676, -6.02], [-4.013, 11.351, -6.02], [0.0, 0.0, -6.02], [0.0, 5.676, -6.02], [-8.027, 9.932, -4.013], [-4.013, 4.257, -4.013], [-4.013, 9.932, -4.013], [-8.027, 15.608, -4.013], [0.0, 4.257, -4.013], [-6.02, 14.189, -4.013], [-2.007, 8.514, -4.013], [-6.02, 8.514, -4.013], [-10.033, 14.189, -4.013], [-2.007, 2.838, -4.013], [-6.02, 12.77, -2.007], [-2.007, 7.095, -2.007], [-6.02, 7.095, -2.007], [-10.033, 12.77, -2.007], [2.007, 7.095, -2.007], [-8.027, 11.351, -2.007], [-4.013, 5.676, -2.007], [-4.013, 11.351, -2.007], [-12.04, 11.351, -2.007], [0.0, 5.676, -2.007], [-8.027, 9.932, 0.0], [-4.013, 4.257, 0.0], [-4.013, 9.932, 0.0], [-8.027, 15.608, 0.0], [0.0, 4.257, 0.0], [-6.02, 14.189, 0.0], [-2.007, 8.514, 0.0], [-6.02, 8.514, 0.0], [-10.033, 14.189, 0.0], [-2.007, 2.838, 0.0], [-6.02, 12.77, 2.007], [-2.007, 7.095, 2.007], [-6.02, 7.095, 2.007], [-10.033, 12.77, 2.007], [2.007, 7.095, 2.007], [-8.027, 11.351, 2.007], [-4.013, 5.676, 2.007], [-4.013, 11.351, 2.007], [0.0, 0.0, 2.007], [0.0, 5.676, 2.007], [-8.027, 9.932, 4.013], [-4.013, 4.257, 4.013], [-4.013, 9.932, 4.013], [-8.027, 15.608, 4.013], [0.0, 4.257, 4.013], [-6.02, 14.189, 4.013], [-2.007, 8.514, 4.013], [-6.02, 8.514, 4.013], [-10.033, 14.189, 4.013], [-2.007, 2.838, 4.013], [-6.02, 12.77, 6.02], [-2.007, 7.095, 6.02], [-6.02, 7.095, 6.02], [-10.033, 12.77, 6.02], [2.007, 7.095, 6.02], [-8.027, 11.351, 6.02], [-4.013, 5.676, 6.02], [-4.013, 11.351, 6.02], [0.0, 0.0, 6.02], [0.0, 5.676, 6.02], [-4.028, 4.224, 7.993], [-2.018, 2.819, 8.008], [-8.02, 9.96, 8.024], [-8.004, 15.626, 8.046], [-6.037, 8.512, 8.014], [-4.036, 9.942, 8.062], [-6.004, 14.195, 8.049], [-2.029, 8.481, 8.074], [-0.012, 4.255, 8.064], [-10.019, 14.195, 8.063], [-4.049, 5.65, 9.965], [1.992, 6.996, 9.942], [-6.046, 7.053, 9.978], [-4.061, 11.345, 10.106], [-7.992, 11.405, 10.016], [-7.979, 17.054, 10.053], [-6.01, 12.857, 10.13], [-2.048, 7.072, 10.13], [-9.992, 12.841, 10.137], [-0.035, 5.614, 10.145], [-4.081, 4.183, 11.899], [-2.064, 2.776, 11.874], [-7.911, 9.911, 11.942], [-4.114, 9.941, 12.166], [-2.106, 8.486, 12.179], [-6.025, 14.39, 12.123], [-6.003, 8.364, 12.024], [-8.022, 15.853, 12.195], [0.001, 4.134, 12.169], [-9.894, 14.178, 12.264], [1.83, 7.287, 14.019], [-3.705, 5.411, 13.994], [-7.206, 11.347, 13.804], [0.169, 0.334, 14.246], [-6.054, 6.561, 13.745], [-2.397, 7.516, 14.508], [-4.658, 10.991, 14.419], [-6.179, 13.681, 14.529], [-9.229, 12.819, 14.387], [-1.112, 4.232, 14.522], [1.545, 5.117, 15.282], [0.141, 8.752, 15.478], [-2.084, 10.151, 15.25], [-3.691, 13.446, 15.242], [-9.807, 10.42, 15.543], [0.717, 2.591, 15.575], [-0.721, 6.315, 16.021], [-3.669, 6.741, 16.681], [3.526, 5.859, 16.771], [-6.511, 9.918, 16.088], [-7.737, 13.66, 16.552], [-1.875, 3.584, 16.933], [-6.092, 7.579, 17.527], [-8.223, 11.272, 17.667], [2.267, 3.523, 17.564], [1.133, 6.872, 17.794], [-1.081, 10.452, 17.73], [-5.401, 12.238, 17.039], [-6.873, 15.831, 18.169], [-0.242, 2.225, 18.415], [-1.846, 5.692, 18.311], [-3.974, 9.366, 16.796], [-8.522, 8.72, 18.222], [-9.853, 12.735, 19.061], [0.564, 4.729, 19.188], [-0.797, 8.199, 18.884], [-3.462, 11.256, 18.529], [-4.304, 8.556, 19.32], [-6.407, 12.349, 19.454], [-8.766, 15.222, 20.05], [1.999, 7.22, 20.257], [-3.763, 4.933, 20.044], [-4.834, 10.74, 20.782], [-6.225, 14.632, 20.706], [0.402, 0.5, 20.803], [-1.319, 4.075, 20.877], [-2.448, 7.233, 20.574], [-6.792, 8.684, 20.212], [-8.765, 13.056, 21.538], [1.491, 5.078, 21.703], [0.134, 8.404, 21.612], [-6.019, 6.019, 20.7]]}, "structure_relaxed_in_r2scan": {"lattice_angstrom": [[4.013, 5.676, 0.0], [-12.04, 11.351, 0.0], [-2.794, 1.127, 38.639]], "species": ["Ga", "Ga", "Ga", "Ga", "Ga", "Ga", "Ga", "Ga", "Ga", "Ga", "Ga", "Au", "Au", "Au", "Au", "Au", "Au", "Au", "Au", "Au", "Ga", "Ga", "Ga", "Ge", "Ge", "Ge", "Ge", "Ge", "Ge", "Ge", "Ge", "Ge", "Ge", "Ge", "Ge", "Ge", "Ge", "Ge", "Ge", "Ge", "Ge", "Ge", "Ge", "Ge", "Ge", "Ge", "Ge", "Ge", "Ge", "Ge", "Ge", "Ge", "Ge", "Ge", "Ge", "Ge", "Ge", "Ge", "Ge", "Ge", "Ge", "Ge", "Ge", "Ge", "Ge", "Ge", "Ge", "Ge", "Ge", "Ge", "Ge", "Ge", "Ge", "Ge", "Ge", "Ge", "Ge", "Ge", "Ge", "Ge", "Ge", "Ge", "Ge", "Ge", "Ge", "Ge", "Ge", "Ge", "Ge", "Ge", "Ge", "Ge", "Ge", "Ge", "Ge", "Ge", "Ge", "Ge", "Ge", "Ge", "Ge", "Ge", "Ge", "Ge", "Ge", "Ge", "Ge", "Ge", "Ge", "Ge", "Ge", "Ge", "Ge", "Ge", "Ge", "Ge", "Ge", "Ge", "Ge", "Ge", "Ge", "Ge", "Ge", "Ge", "Ge", "Ge", "Ge", "Ge", "Ge", "Ge", "Ge", "Ge", "Ge", "Ge", "Ge", "Ge", "Ge", "Ge", "Ge", "Ge", "Ge", "Ge", "Ge", "Ge", "Ge", "Ge", "Ge", "Ge", "Ge", "Ge", "Ge", "Ge", "Ge", "Ga", "Ga", "Ga", "Au", "Au", "Au", "Au", "Au", "Au", "Au", "Au", "Au", "Ga", "Ga", "Ga", "Ga", "Ga", "Ga", "Ga", "Ga", "Ga", "Ga", "Au", "Au", "Au", "Au", "Au", "Au", "Au", "Au", "Au", "Au", "Ga", "Ga", "Ga", "Ga", "Ga", "Ga", "Ga", "Ga", "Ga", "Ga", "Au", "Au", "Au", "Au", "Au", "Au", "Au", "Au", "Au", "Au"], "cartesian_positions_angstrom": [[-4.481, 9.661, -16.983], [0.159, 8.394, -16.86], [-5.528, 6.321, -16.838], [-8.479, 12.952, -16.39], [1.914, 5.103, -16.102], [-7.123, 9.825, -16.057], [-1.529, 5.927, -16.215], [-2.442, 9.992, -15.095], [-9.809, 10.36, -15.282], [-8.22, 7.457, -15.444], [0.421, 2.691, -15.087], [-2.202, 3.581, -15.149], [-3.545, 7.434, -15.616], [-6.591, 13.592, -14.573], [-4.924, 10.702, -14.55], [-0.971, 7.968, -14.489], [-8.252, 17.097, -14.389], [-0.018, 5.188, -14.253], [-9.655, 12.691, -14.048], [-6.064, 6.809, -14.188], [-7.457, 11.261, -13.81], [-3.84, 5.351, -14.068], [1.6, 7.028, -13.727], [-4.141, 9.836, -12.248], [-1.951, 8.569, -12.177], [-6.06, 8.266, -12.134], [-6.128, 14.313, -12.167], [-8.096, 15.819, -12.167], [-9.945, 14.196, -12.059], [0.056, 4.184, -11.952], [-7.993, 9.801, -11.929], [-1.998, 2.868, -11.832], [-3.97, 4.326, -11.83], [-6.05, 12.791, -10.164], [-4.076, 11.289, -10.179], [-1.985, 7.163, -10.092], [-6.08, 7.035, -10.024], [-0.01, 5.688, -10.015], [-9.996, 12.767, -10.037], [-8.013, 11.319, -10.008], [-12.024, 11.384, -10.039], [-3.998, 5.77, -9.906], [2.008, 7.072, -9.906], [-6.018, 14.158, -8.078], [-2.017, 8.54, -8.047], [-4.054, 9.938, -8.084], [-6.051, 8.489, -8.038], [-10.019, 14.196, -8.035], [0.005, 4.26, -8.021], [-8.004, 15.61, -8.047], [-8.034, 9.922, -8.007], [-2.008, 2.86, -7.973], [-4.009, 4.266, -7.991], [-6.02, 12.77, -6.02], [-2.007, 7.095, -6.02], [-6.02, 7.095, -6.02], [-10.033, 12.77, -6.02], [2.007, 7.095, -6.02], [-8.027, 11.351, -6.02], [-4.013, 5.676, -6.02], [-4.013, 11.351, -6.02], [0.0, 0.0, -6.02], [0.0, 5.676, -6.02], [-8.027, 9.932, -4.013], [-4.013, 4.257, -4.013], [-4.013, 9.932, -4.013], [-8.027, 15.608, -4.013], [0.0, 4.257, -4.013], [-6.02, 14.189, -4.013], [-2.007, 8.514, -4.013], [-6.02, 8.514, -4.013], [-10.033, 14.189, -4.013], [-2.007, 2.838, -4.013], [-6.02, 12.77, -2.007], [-2.007, 7.095, -2.007], [-6.02, 7.095, -2.007], [-10.033, 12.77, -2.007], [2.007, 7.095, -2.007], [-8.027, 11.351, -2.007], [-4.013, 5.676, -2.007], [-4.013, 11.351, -2.007], [-12.04, 11.351, -2.007], [0.0, 5.676, -2.007], [-8.027, 9.932, 0.0], [-4.013, 4.257, 0.0], [-4.013, 9.932, 0.0], [-8.027, 15.608, 0.0], [0.0, 4.257, 0.0], [-6.02, 14.189, 0.0], [-2.007, 8.514, 0.0], [-6.02, 8.514, 0.0], [-10.033, 14.189, 0.0], [-2.007, 2.838, 0.0], [-6.02, 12.77, 2.007], [-2.007, 7.095, 2.007], [-6.02, 7.095, 2.007], [-10.033, 12.77, 2.007], [2.007, 7.095, 2.007], [-8.027, 11.351, 2.007], [-4.013, 5.676, 2.007], [-4.013, 11.351, 2.007], [0.0, 0.0, 2.007], [0.0, 5.676, 2.007], [-8.027, 9.932, 4.013], [-4.013, 4.257, 4.013], [-4.013, 9.932, 4.013], [-8.027, 15.608, 4.013], [0.0, 4.257, 4.013], [-6.02, 14.189, 4.013], [-2.007, 8.514, 4.013], [-6.02, 8.514, 4.013], [-10.033, 14.189, 4.013], [-2.007, 2.838, 4.013], [-6.02, 12.77, 6.02], [-2.007, 7.095, 6.02], [-6.02, 7.095, 6.02], [-10.033, 12.77, 6.02], [2.007, 7.095, 6.02], [-8.027, 11.351, 6.02], [-4.013, 5.676, 6.02], [-4.013, 11.351, 6.02], [0.0, 0.0, 6.02], [0.0, 5.676, 6.02], [-4.034, 4.236, 7.989], [-2.021, 2.843, 8.001], [-8.031, 9.953, 8.022], [-8.01, 15.607, 8.024], [-6.042, 8.521, 8.007], [-4.036, 9.939, 8.052], [-6.012, 14.189, 8.046], [-2.03, 8.495, 8.054], [-0.007, 4.254, 8.059], [-10.028, 14.194, 8.058], [-4.056, 5.68, 9.942], [2.009, 6.994, 9.906], [-6.068, 7.063, 9.964], [-4.071, 11.346, 10.081], [-8.004, 11.382, 10.021], [-7.984, 17.037, 10.022], [-6.024, 12.836, 10.107], [-2.055, 7.092, 10.09], [-10.008, 12.813, 10.104], [-0.04, 5.654, 10.115], [-4.096, 4.206, 11.867], [-2.05, 2.832, 11.819], [-7.944, 9.871, 11.952], [-4.129, 9.933, 12.121], [-2.121, 8.507, 12.115], [-6.054, 14.347, 12.107], [-6.007, 8.351, 12.036], [-8.049, 15.791, 12.137], [0.024, 4.174, 12.138], [-9.921, 14.165, 12.219], [1.74, 7.309, 13.944], [-3.681, 5.428, 13.953], [-7.192, 11.361, 13.789], [0.049, 0.288, 14.142], [-6.069, 6.516, 13.725], [-2.258, 7.462, 14.404], [-4.634, 10.961, 14.391], [-6.038, 13.611, 14.504], [-9.402, 12.667, 14.246], [-1.124, 4.248, 14.478], [1.501, 5.098, 15.153], [0.178, 8.782, 15.463], [-2.11, 10.06, 15.143], [-3.618, 13.379, 15.358], [-9.782, 10.346, 15.482], [0.688, 2.574, 15.603], [-0.66, 6.327, 16.056], [-3.706, 6.649, 16.508], [3.443, 5.875, 16.67], [-6.361, 9.871, 16.103], [-7.894, 13.463, 16.289], [-1.822, 3.537, 16.924], [-6.074, 7.589, 17.555], [-8.14, 11.135, 17.604], [2.376, 3.534, 17.496], [1.183, 6.84, 17.858], [-1.044, 10.383, 17.663], [-5.475, 12.261, 17.052], [-6.865, 16.012, 18.075], [-0.11, 2.188, 18.337], [-1.851, 5.668, 18.294], [-3.848, 9.255, 16.81], [-8.754, 8.694, 18.318], [-9.706, 12.694, 18.987], [0.578, 4.666, 19.194], [-0.81, 8.158, 18.882], [-3.455, 11.26, 18.403], [-4.365, 8.554, 19.347], [-6.595, 12.318, 19.491], [-8.629, 15.33, 19.996], [2.141, 7.29, 20.264], [-3.731, 4.891, 19.984], [-4.714, 10.812, 20.756], [-6.005, 14.75, 20.657], [0.521, 0.602, 20.757], [-1.236, 4.111, 21.039], [-2.49, 7.228, 20.577], [-6.887, 8.858, 20.064], [-8.663, 13.107, 21.38], [1.578, 5.17, 21.67], [0.184, 8.427, 21.576], [-5.946, 6.124, 20.562]]}}], "notes_on_the_results": {"notes": ["at hole barriers under 0.02 eV the Fermi level is inside r²SCAN's own valence band, whose holes may hold the barrier up", "the search could add or remove atoms at the chemical potentials given, as if from a reservoir, and the interface energy includes what that gained; had the two crystals been their only source, with pure elements left over, the same cells would give 0.72 J/m², or less if those elements reacted in turn"]}, "run_times": ["structure search with the learned potential PET-MAD, 5 runs (192 to 239 atoms): 1,101 to 1,625 s each on 16 vCPUs (AMD EPYC).", "r²SCAN relaxation in our DFT code, 4 runs (192 to 239 atoms): 359 to 781 s each on 60 vCPUs (AMD EPYC, Intel Xeon).", "r²SCAN single point in our DFT code (239 atoms): 672 s on 60 vCPUs (AMD EPYC).", "r²SCAN single point in our DFT code, 3 runs (192 to 216 atoms): 179 to 230 s each on 60 vCPUs (AMD EPYC, Intel Xeon)."]}